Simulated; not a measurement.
{"formula": "Sm2Ti2O5S2", "space_group": "I4/mmm", "property": "the gap's shift by zero-point motion and by warming, and its slope", "method": {"name": "the gap with temperature, starting from the crystal as relaxed in r²SCAN", "program": "VASP 6.6.1; our DFT code; the learned potential PET-OMat", "settings": {"functional": "r2SCAN"}, "run_in": "r²SCAN", "in_general": "Second-order perturbation theory (Allen, Heine and Cardona, non-adiabatic) shifts the ground state's band edges by PBEsol's or r²SCAN's harmonic phonons, corrected for long polar waves. Thermal expansion comes from a learned potential, which relaxes the crystal itself, and its effect from the ground state's method. Anharmonicity, spin–orbit coupling and excitons are omitted. PBE's zero-point shifts mostly lie within 25% of measured ones (Miglio and others, 2020), and slopes are usually too gentle. A run that names no functional takes r²SCAN where the tool allows that for the crystal, and otherwise PBEsol. In our tests on 15 crystals, r²SCAN's zero-point shifts were 40% over measured ones at the median. PBEsol's shifts are ABINIT's or Quantum ESPRESSO 7.5's, with our own pseudopotentials. r²SCAN's are VASP's, from displaced supercells. Our scripts join the sums and work out α, the expansion, supercells' force constants and, outside ABINIT, the longest waves.", "caveats": ["Its expansion is a learned potential's. Such potentials' expansions are typically 10 to 20% off measurement, and they often err on which axis expands more.", "Our PAW files hold the 4f electrons of Sm in the core, as those of a trivalent ion, so its 4f moments and levels are left out unless a method treats that shell by name."]}, "caution": "Some of these results are doubtful; see the notes after them.", "structure": {"cell": {"a": 3.816, "c": 23.136}, "sites": [["Sm", "4e", 0, 0, 0.3344], ["Ti", "4e", 0, 0, 0.0776], ["O", "2a", 0, 0, 0], ["O", "8g", 0, 0.5, 0.0972], ["S", "4e", 0, 0, 0.2038]], "relaxed_in": "r²SCAN", "starting_structure": "a measured one from the Crystallography Open Database"}, "values": {"zero-point_shift_of_the_gap_with_r²SCAN's_phonons_in_meV": null, "shift_of_the_gap_at_300_K_from_the_static_crystal's_with_r²SCAN's_phonons_in_meV": null, "change_of_the_gap_with_temperature_near_300_K_with_r²SCAN's_phonons_in_meV/K": null, "change_of_the_gap_with_temperature_near_300_K_at_a_fixed_lattice_with_r²SCAN's_phonons_in_meV/K": -0.179, "zero-point_shift_of_the_gap_at_a_fixed_lattice_with_r²SCAN's_phonons_in_meV": -285, "shift_of_the_gap_at_300_K_at_a_fixed_lattice_with_r²SCAN's_phonons_in_meV": -307, "band_gap_at_300_K_with_r²SCAN's_phonons_in_eV": null, "Fröhlich_coupling_α_of_the_more_strongly_coupled_carrier_with_r²SCAN's_phonons": 2.1}, "notes_on_the_results": {"notes": ["The gap with temperature, by the non-adiabatic theory of Allen, Heine and Cardona in VASP, with r²SCAN's electrons and harmonic phonons in the ground state's own cell. Between the ground state's band edges this calculation has a gap of 1.19 eV.", "At a fixed lattice, zero-point motion moves the valence edge (at Γ) by +133 meV and the conduction edge (at Γ) by −152, and so the gap by −285. At 300 K these are +164, −143 and −307 meV.", "For comparison, the long-range field of polar phonons alone would bind a hole by 124 meV (α = 1.8, with ⟨√m⟩² = 0.93 electron masses), and an electron by 145 meV (α = 2.1, with ⟨√m⟩² = 1.3 electron masses). That is Fröhlich's αħω, with ε∞ = 6.2, ε₀ = 36.4 and a mean polar phonon of 69 meV. The Born charges and ε∞ are by perturbation theory in our DFT code, with r²SCAN.", "The phonons' mean energy is 39 meV. The atoms' root mean square displacements along one axis at 0 and 300 K are, in pm: O 5.7 and 8.4; S 4.8 and 7.7; Ti 3.9 and 6.8; Sm 3.2 and 6.9.", "The thermal expansion is by the quasi-harmonic approximation to first order, in the learned potential PET-OMat, on a structure that the potential relaxed and DFT didn't. Put on the ground state's own cell, it changes the volume by +0.70% at 0 K and +1.33% at 300 K, by which temperature it has changed a by +0.52% and c by +0.29%. In r²SCAN that moves the gap by −4 and −8 meV, with a slope of −0.019 meV/K near 300 K. Such potentials' expansions are typically 10 to 20% off measurement, and they often err on which axis expands more. No other learned potential that this tool uses knows all its elements, to check that by.", "At a fixed lattice, the gap changes by −0.179 meV/K near 300 K. With the expansion's −4 and −8 meV, its shifts at 0 and 300 K would be −289 and −314 meV, with a slope of −0.198 meV/K, but those totals count as no value.", "The phonons were calculated in one supercell, of 99 atoms and with one wave vector for its electrons, and interpolated to a mesh of 20×20×20, with a correction for longer polar waves. Halving that mesh moves the shifts at 0 and 300 K by 48 and 40 meV, and the slope by 0.03 meV/K. The sum's broadening, of 20 meV, makes the polar phonons' part of the slope a tenth or two too steep."]}, "run_times": {"this_calculation": ["Our DFT code, r²SCAN single point, 5 runs (11 atoms): from 8 s (128 k-points) to 12 s (256 k-points) on 4 vCPUs, summing to 51 s.", "Our DFT code, r²SCAN DFPT permittivity and Born charges with their ground state (11 atoms, 128 k-points, 512-point k-mesh for the field's response in a reduced basis): 4.6 min on 16 vCPUs (Intel Xeon).", "The learned potential PET-OMat, relaxation, and quasi-harmonic phonons in supercells (11-atom unit cell): 96 s on 4 vCPUs (AMD EPYC).", "Our DFT code, r²SCAN single point with band energies, 6 runs (11 atoms, 49 k-points): from 7 s (bands at 29 k-points) to 10 s (bands at 5 k-points) on 4 vCPUs, summing to 52 s."]}}